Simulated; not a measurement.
{"formula": "Cr4Ge2CN", "space_group": "P-3m1", "property": "magnetic ground state among collinear orders", "method": {"name": "r²SCAN", "program": "dft", "known_error": "On metals of V to Ni other than oxides and halides in our tests, it told rightly whether a magnet has a net moment or is an antiferromagnet in 82 of 96, made strong magnets' net moments 14% too large on average, and gave moments to 13 of 22 that have no magnetic order. Its competing phases and elements may have used any of our builds. Put on one zero, their energies agreed within 0.13 meV per atom in nine of ten, but about one magnetic run in fifty ended in another state."}, "notes": ["The moments are spins alone, and a site's is that within a sphere whose radius is about 0.4 of its atom's shortest bond.", "A label such as Cr1 counts that element's sites, in the structure's order.", "Moments that are too large can reverse the polarisation's sign, as they do in iron.", "In our tests r²SCAN made most magnetic metals' net moments too large, a few by over half. A weak moment can be several times too large, and even a large one may not be real.", "r²SCAN's large moments on Cr made several metals' volumes over 5% too large in our tests."], "caution": "Some of these results are doubtful; see the notes after them.", "values": {"magnetic_order": "ferrimagnetic", "kind_of_order_is_decided_in_this_method": true, "net_moment_μB_per_formula_unit": 0.38, "magnetisation_T": 0.046, "site_moments_μB": {"Cr1": [2.21, -1.14], "Cr2": [1.73, -2.52], "Ge": [0.09, -0.09], "C": -0.07, "N": 0.04}, "spin_polarisation_at_fermi_level_percent": -12, "list_of_orders": [{"order": "the ground state's order (spins opposed in all of the Cr1–Cr1 pairs at 2.69 Å, all of the Cr2–Cr2 pairs at 2.71 Å, none of the Cr1–Cr2 pairs at 3.97 Å and all of the Cr2–Cr2 pairs at 4.04 Å)", "energy_meV_per_magnetic_atom": -98}, {"order": "spins opposed in all of the Cr1–Cr1 pairs at 2.69 Å, all of the Cr2–Cr2 pairs at 2.71 Å, all of the Cr1–Cr2 pairs at 3.97 Å and all of the Cr2–Cr2 pairs at 4.04 Å", "energy_meV_per_magnetic_atom": -90}, {"order": "spins opposed in none of the Cr1–Cr1 pairs at 2.69 Å, all of the Cr2–Cr2 pairs at 2.71 Å, half of the Cr1–Cr2 pairs at 3.97 Å and all of the Cr2–Cr2 pairs at 4.04 Å", "energy_meV_per_magnetic_atom": -62}, {"order": "parallel spins", "energy_meV_per_magnetic_atom": 0}]}, "structure": {"cell": {"a": 3.016, "c": 11.968}, "sites": [["Cr", "2d", "1/3", "2/3", 0.0858], ["Cr", "2d", "1/3", "2/3", 0.4136], ["Ge", "2d", "1/3", "2/3", 0.7522], ["C", "1a", 0, 0, 0], ["N", "1b", 0, 0, 0.5]], "relaxed_in": "r²SCAN", "starting_structure": "a calculated one, made by putting other elements into a structure from the Materials Project or the Crystallography Open Database and relaxing it with the learned potential PET-OMat"}, "ground_state": {"method": "r²SCAN", "program": "dft", "energy_above_hull_meV_per_atom": 45}, "notes_on_the_results": {"notes": ["By their coarse meshes of k-points, the list's energies can be several meV off.", "The polarisation is averaged over about 0.1 eV, and is negative since it favours the minority spin.", "Spins are opposed in all of the Cr1–Cr1 pairs at 2.69 Å and in all of the Cr2–Cr2 pairs at 2.70 Å. The pairs that N bridges at over 140° are Cr–N–Cr at 4.05 Å (180°), all opposed.", "This is the lowest state found from 29 collinear starts. The list's distances and energies, per Cr, are from rougher runs with fewer k-points, on one structure close to the final one. With the two compared states relaxed and with the full k-points, this state lies 89 meV per Cr below parallel spins. The list leaves out further states, from −9.3 up.", "In its magnetic order, a distortion shifts atoms by up to 0.05 Å, which is averaged out in the structure that is given. Before that averaging, half of Cr2 has 3 N at 2.07 Å and half has 3 N at 1.98 Å."]}}